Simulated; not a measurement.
{"formula": "YAgS2", "space_group": "P2/m", "property": "spin–orbit splittings at the band edges", "method": {"name": "r²SCAN with spin–orbit coupling", "program": "dft", "known_error": "In our tests on 11 semiconductors with no atom heavier than tellurium, r²SCAN's split-off energies were typically 5% under the measured ones (in Carrier and Wei, arXiv:cond-mat/0403409), while its gaps are usually too narrow, and its spin splittings have had only one test against measurement (Sakano et al., arXiv:1205.3005)."}, "notes": ["The bands, and so the gap, were made self-consistent with spin–orbit coupling, with no atom moved.", "The crystal has an inversion, which with time reversal keeps every level twofold, so no band's spins are split.", "Coordinates of k are in the reciprocal axes of the conventional cell.", "The remaining notes are on the crystal's structure and ground state.", "r²SCAN puts Cu's and Ag's filled d levels too high, so such a compound's gap is typically 0.6 to 1.1 eV too narrow, and can close."], "caution": "The crystal's structure or ground state is in some doubt; see the notes after the results.", "structure": {"cell": {"a": 6.668, "b": 4.029, "c": 6.958, "beta": 91.64}, "sites": [["Ag", "2m", 0.415, 0, 0.704], ["Y", "1a", 0, 0, 0], ["Y", "1f", 0, 0.5, 0.5], ["S", "2m", 0.2166, 0, 0.3396], ["S", "2n", 0.2234, 0.5, 0.8414]], "relaxed_in": "r²SCAN", "starting_structure": "a calculated one from the Alexandria database"}, "values": {"r²SCAN_gap_without_the_coupling_eV": 2.36, "r²SCAN_gap_with_the_coupling_eV": 2.35, "valence_top_at": "Γ", "conduction_bottom_at": "zone-boundary point k = (0.5, 0, 0)", "valence_spin_splitting_meV": 0, "valence_spin_splitting_coefficient_α_eV_Å": 0, "conduction_spin_splitting_meV": 0, "conduction_spin_splitting_coefficient_α_eV_Å": 0}, "ground_state": {"method": "r²SCAN", "program": "dft", "energy_above_hull_meV_per_atom": 13, "magnetic_order": "none"}, "notes_on_the_results": {"notes": ["Without the coupling, the valence edge at Γ has three levels within 255 meV. With it, the second pair of levels there lies 197 meV lower than the first, and the third 259 meV lower. The closest fit to one threefold level has a split-off energy of 19 meV. That doesn't count as a value, since unrelated levels can fit so small an energy by chance.", "Without the coupling, the conduction edge isn't a threefold level that lies clear of the other bands, so it gets no split-off energy.", "The remaining notes are on the crystal's structure and ground state.", "The crystal lies 13 meV per atom above another structure of this formula, one built by analogy with a form of YCuS₂, in space group Pnma."]}, "run_times": {"this_property": ["r²SCAN+SOC single point with band energies (8 atoms, 48 k-points, with a search for the band edges over many further k-points): 17 s on 16 vCPUs (Intel Xeon)."]}}